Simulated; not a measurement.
{"formula": "K4UTa3O12", "space_group": "Im-3m", "property": "effective masses", "method": {"name": "r²SCAN+U without spin–orbit coupling or phonons, as the bare bands' conductivity masses, averaged over each edge's carriers at 300 K", "program": "The DFT code and BoltzTraP2 26.3.1"}, "notes": ["The distance to the next band is the least at one k-point, among the states within 0.1 eV of the edge.", "The masses are averaged over magnetic domains.", "The moments are held in their order, which a real crystal may have lost at 300 K. Another order, even of nearly the same energy, can halve or double a heavy mass.", "Values are capped at 50 mₑ. A heavier mass is only rough, and the interpolation's noise can make it far too light.", "The calculated cell is nearly 8 copies of a smaller one. That folds the bands, so the next band can be the same one, brought from another wavevector.", "These masses can depend strongly on the U, and with the same U two codes differed by a quarter in one of our tests. Real carriers in such a crystal may hop as small polarons, which are left out.", "In reality an actinide's 5f bands are much changed by spin–orbit coupling and by correlation, which are left out, so the figures for any edge that is made of them are only a rough guide.", "The remaining notes are on the crystal's structure and ground state.", "The ground state's moments on uranium are the spins alone, without the orbital moments that spin–orbit coupling brings. The real moments on uranium, and their order, may be quite different, or they may vanish.", "In our tests on UO₂, CeO₂ and CeF₃, the gap in r²SCAN+U was about 1 to 3 eV too narrow (against the measured gaps in Chen and Kaltsoyannis, J. Phys. Chem. C 126, 11426, 2022; Lukens et al., Chemical Science, 2023; and Itoh et al., Journal of Luminescence, 2009).", "With spin–orbit coupling a gap in r²SCAN+U is usually too narrow, so it needn't be nearer the real one than the gap without.", "r²SCAN+U can choose the wrong magnetic order, or give one to a crystal that really has none."], "caution": "Some of these results are doubtful; see the notes after them.", "structure": {"cell": {"a": 8.146}, "sites": [["K", "8c", 0.25, 0.25, 0.25], ["U", "2a", 0, 0, 0], ["Ta", "6b", 0, 0.5, 0.5], ["O", "12d", 0.25, 0, 0.5], ["O", "12e", 0.2605, 0, 0]], "relaxed_in": "r²SCAN+U (U = 1 eV on uranium)", "starting_structure": "a calculated one from the Alexandria database"}, "values": {"electron_mass_mₑ": 1.0, "electron_density_of_states_mass_mₑ": 2.8, "effective_density_of_conduction_states_at_300_K_per_cm3": 1.2e+20, "distance_to_the_next_conduction_band_of_its_spin_eV": 0.0, "hole_mass_mₑ": "over 50", "hole_density_of_states_mass_mₑ": 20, "effective_density_of_valence_states_at_300_K_per_cm3": 2.2e+21, "distance_to_the_next_valence_band_of_its_spin_eV": 0.89}, "ground_state": {"method": "r²SCAN+U", "program": "dft", "energy_above_hull_meV_per_atom": 29, "magnetic_order": "antiferromagnetic"}, "notes_on_the_results": {"notes": ["Three bands of one spin meet at the conduction bottom, to within 5 meV.", "Holes: 240 mₑ in all directions. Their density-of-states mass, with all bands and valleys, is 19.9 mₑ. At the edge's own wavevector, the next band of its spin lies 0.97 eV lower. Among the states within 0.1 eV of the edge, that vertical distance falls to about 0.89 eV.", "The remaining notes are on the crystal's structure and ground state.", "The spins lie 7.1 Å or more apart and hardly couple, so they would be paramagnetic at all but the lowest temperatures.", "The ground state's band edges weren't searched for again with spin–orbit coupling, so its gap with that may be too wide."], "on_the_method": {"known_error": "We have no test on magnets or on bands as narrow as its holes', whose masses depend strongly on the functional and the U, and whose real carriers often hop as small polarons."}}, "run_times": {"this_property": ["r²SCAN+U single point with band energies, 7 runs (40 atoms, 108 k-points, spin-polarised): from 24 s (bands at 1 k-point) to 7.9 min (bands at 320 k-points) on 16 vCPUs, summing to 22 min.", "BoltzTraP2, band interpolation and Boltzmann transport (40 atoms, 14 bands, 631 irreducible k-points): 14 s on 4 vCPUs (AMD EPYC).", "Together these used 5.8 vCPU-hours."]}}